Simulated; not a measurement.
{"defect": "interstitial O", "place": "1.5 Å into the Si from interface 1, Si(001) under SiO₂", "stack": "SiO₂ on Si(001) (model 2)", "series": ["interstitial O in a stack of SiO₂ on Si(001) (model 2), by its depth at interface 1, Si(001) under SiO₂"], "model": "The clean cell has 257 atoms and is 12.2 × 12.2 Å in the plane. It repeats 18 Å of Si and 12 Å of amorphous SiO₂, with no vacuum. In the plane the Si has r²SCAN's lattice constant (a = 5.444 Å). The film is one small, fully bonded network of about 2.2 g/cm³, which stands in for the glass. The channel's atoms with one, two and three bonds to O number 5, 4 and 3 at interface 1, and 3, 4 and 5 at interface 2. The cell is one of 48 networks that were annealed by switching bonds under a model of springs, with six H atoms on chosen sorts of site. The learned potential PET-MAD relaxed the lowest, and r²SCAN chose among eight for a low energy, a clean gap, a small field in the channel and a usual density. The cell was aged until 47 anneals and pushes with PET-MAD proposed nothing that r²SCAN put 0.01 eV lower. r²SCAN then relaxed its atoms and its period. A real interface has many local structures, and this is only one.", "method": "Plane-wave PAW DFT in our DFT code, with waves that fade out about a cutoff of 510 eV and end at 561, the one k-point (¼, ¼, ¼) and 0.01 eV of Gaussian smearing. The meta-GGA r²SCAN and the screened hybrid HSE06 each relaxed all the atoms, at a fixed lattice. The learned potential PET-MAD, which knows no charge, relaxed 76 starts near this site and proposed 14 forms. Rough neutral single points, and then the relaxed states' orbitals, suggested which charges could be stable with the Fermi level between about -1.6 and 2.7 eV on HSE06's scale below. No charge past ±4 was tried, nor past ±2 in a cell that differs from the clean one only by an O atom or an added H. r²SCAN relaxed the likeliest forms, and some that were built by rule, with the charge +1, 0, −1 or −2. In each charge that it held, it also relaxed any new form among the lowest two that another learned potential found from those forms and 32 or more distortions. That search had two rounds, whose starts and forms are counted together, repeats included. The second had more and other distortions, and handed up to twice as many forms to r²SCAN. HSE06 relaxed the lowest of them and further starts, with the charge +1 or 0. Each charge's lowest state was then solved again, in every functional, with a free spin and a search for lower electronic states. A charge counts only if it stays at the defect. Its periodic images are removed by this study's own solution of Komsa and Pasquarello's model, with a Gaussian charge and a fitted dipole between layers of calculated permittivity, lined up at the far atoms. As a check, HSE06 relaxed each state again in a cell of twice the area, without that search. A layer's band edges are calculated apart, in the same functional on a k-mesh, and lined up by the potential at its inner atoms. They are the bulk material's, and lack a thin layer's confinement, though a monolayer's are those of the lone sheet. A crystal's have r²SCAN's shift from spin–orbit coupling, which nothing else has, and a glass's lie in the tails of its bands. No energy has vibrations or temperature.", "known_errors": "Against 10 measured levels of dangling bonds at Si and SiC under SiO₂, HSE06 was 0.58 eV off on average (28% of the gap). That failed our check, as it did no better between like cases than predicting no change. On Si its +1/0 levels were on average 0.31 eV too low (28%), and its 0/−1 levels 0.13 eV too high (12%). On SiC those of a C adatom over a second-layer C, which may not be the measured centre, were 2.01 eV too high (62%). Against 46 measured levels of main-group defects in bulk crystals, placed in the middle of such stacks' channels, HSE06 gave a value for 43, and was 0.13 eV off on average (7% of the gap). That missed our marks, but beat predicting no change between like cases. Against 24 measured levels of transition metals placed likewise, HSE06 was 0.18 eV off on average (13% of the gap). That passed our check. Against 9 measured levels in insulators, which are less surely assigned, HSE06 gave a value for 7, and was 0.54 eV off on average (8% of the insulator's calculated gap), mostly too low. That missed our marks, but beat predicting no change between like cases. Against 36 measured valence offsets at insulators, HSE06 was 0.73 eV off on average (36% of their size), mostly too low. That missed our marks, but beat predicting no change between like cases. HSE06's isotropic hyperfine couplings were a median of 22% from 9 measured ones. That missed our marks, but beat predicting no change between like cases. This stack's HSE06 barrier for holes from Si into amorphous SiO₂, as a mean over its interfaces, is 0.73 eV (16%) under the median of 4 laboratories' measurements. This stack's HSE06 barrier for electrons from the valence edge of Si into amorphous SiO₂, as a mean over its interfaces, is 0.51 eV (12%) under the median of 2 laboratories' measurements. A 4×4 k-mesh moved r²SCAN's formation energies of seven defects by up to 0.03 eV (about 1%) in a stack on Si that is 12 Å wide, and a Si vacancy's by 0.18 eV (about 5%) in one of 11 Å. The search for forms had one round unless the method says two, and it can miss a lower one, above all in a glass. After one round, a harder search put some charge over 0.1 eV lower in r²SCAN in 18 of 70 random defects, by 0.55 eV on average (19% of those formation energies) and up to 1.3. After two, a third round did so in 8 of 50 others, by 0.47 eV on average (23% of those formation energies) and up to 1.0. A state with fewer than two unpaired electrons had our DFT code's light search for lower electronic states, and its standard one lowered none of 180 such states. In 139 defects, VASP's r²SCAN levels on the same structures differed by 0.02 eV on average (0.8% of the first layer's HSE06 gap).", "notes": ["None of the other charges that were tried gave HSE06 a deep level in that range. This cell can't show a shallow level."], "conventions": "Edges, levels and orbitals count from each functional's own valence edge of Si, where that layer comes nearest to the defect. A formation energy has the Fermi level there, and exchanges atoms with O₂ molecules. Atoms keep their numbers in the clean stack. The near atoms' places count from the defect's centre, with z across the layers. Each is at its periodic image nearest that, so a bond may cross the cell's edge. An IAO charge is an atom's charge in our DFT code's intrinsic atomic orbitals.", "band_edges_eV": {"HSE06": {"Si": {"valence": 0.0, "conduction": 1.13}, "amorphous SiO₂": {"valence": -3.76, "conduction": 3.71}}, "HISS": {"Si": {"valence": 0.0, "conduction": 1.41}, "amorphous SiO₂": {"valence": -4.24, "conduction": 4.3}}, "TASK": {"Si": {"valence": 0.0, "conduction": 1.0}, "amorphous SiO₂": {"valence": -3.48, "conduction": 5.02}}, "r²SCAN": {"Si": {"valence": 0.0, "conduction": 0.76}, "amorphous SiO₂": {"valence": -3.16, "conduction": 3.2}}, "G₀W₀ from HSE06, in the bulk crystal, on HSE06's scale, with no like correction to the defect's levels": {"known_error": "G₀W₀'s edges aren't shown to be better than the hybrids'. It has no vertex terms or vibrations, its gap of Si is 1.41 eV, or 26% over the 1.12 measured at room temperature, and a start from r²SCAN made seven crystals' gaps 6 to 15% narrower.", "Si": {"valence": -0.55, "conduction": 0.86}}}, "lowest held charges as the Fermi level rises through the gap of Si": {"HSE06": ["0"], "HISS": ["0"], "TASK": ["0"], "r²SCAN": ["0"]}, "charge_states": [{"charge": "0", "formation_energy_eV": {"HSE06": -4.54, "HISS": -4.9, "r²SCAN": -4.71}, "in_HSE06": {"net_spin_moment_mu_B": 0, "atoms": [{"atom": "O258", "bonds_angstrom": {"Si5": 1.62, "Si120": 1.623}, "bond_angles_degrees": [147.2], "iao_charge": -0.91}, {"atom": "Si5", "bonds_angstrom": {"O226": 1.609, "O238": 1.614, "O258": 1.62, "Si111": 2.371}, "bond_angles_degrees": [100.8, 104.5, 106.1, 111.9, 114.1, 118.7], "iao_charge": 1.46, "iao_charge_in_the_clean_stack": 1.03}, {"atom": "Si120", "bonds_angstrom": {"O258": 1.623, "O256": 1.659, "Si109": 2.352, "Si107": 2.357}, "bond_angles_degrees": [102.3, 107.2, 108.7, 110.4, 112.6, 115.0], "iao_charge": 1.06, "iao_charge_in_the_clean_stack": 0.48}], "new_bonds_angstrom": {"Si5–O258": 1.62, "Si120–O258": 1.62}, "broken_bonds_angstrom": {"Si5–Si120": 3.11}, "largest_move_of_a_host_atom_angstrom": {"within 5 Å": 0.49, "beyond": 0.14}, "included_correction_for_periodic_images_eV": 0.0, "near_atoms_angstrom": {"O258": [0.0, 0.0, 0.0], "Si5": [1.55, 0.04, 0.48], "Si120": [-1.04, -0.17, -1.23], "O226": [1.4, 0.71, 1.94], "O256": [-2.52, -0.62, -0.62], "O238": [2.12, -1.44, 0.77], "O215": [-1.28, 0.66, 2.59], "Si153": [0.16, 1.39, 2.71], "Si109": [-0.04, -1.86, -2.51], "Si107": [-1.2, 1.93, -2.3], "Si111": [3.14, 1.11, -0.91], "O211": [-0.07, 2.86, 2.1], "Si128": [2.59, -2.82, 0.0], "Si119": [0.71, -3.62, -1.14], "Si133": [-2.85, 1.15, 2.46], "Si117": [-1.77, 3.73, -0.79], "Si115": [-4.02, -1.09, -1.22]}}, "change of HSE06's formation energy in a cell of twice the area, eV": 0.0, "higher_forms_without_the_electronic_search": {"HSE06": [{"eV_higher": 0.08, "net_spin_moment_mu_B": 0, "new_bonds_angstrom": {"Si5–Si128": 2.4, "Si5–O258": 1.62, "Si111–O238": 1.64, "Si120–O258": 1.62}, "broken_bonds_angstrom": {"Si5–Si111": 3.12, "Si5–Si120": 3.02, "Si128–O238": 3.3}}], "r²SCAN": [{"eV_higher": 0.11, "net_spin_moment_mu_B": 0, "new_bonds_angstrom": {"Si5–Si128": 2.4, "Si5–O258": 1.63, "Si111–O238": 1.64, "Si120–O258": 1.63}, "broken_bonds_angstrom": {"Si5–Si111": 3.12, "Si5–Si120": 3.02, "Si128–O238": 3.3}}, {"eV_higher": 0.55, "net_spin_moment_mu_B": 0, "new_bonds_angstrom": {"Si5–Si153": 2.31, "Si5–O258": 1.62, "Si111–O238": 1.65, "Si120–O258": 1.62, "Si128–O226": 1.67}, "broken_bonds_angstrom": {"Si5–Si111": 3.16, "Si5–Si120": 3.08, "Si128–O238": 3.7, "Si153–O226": 3.56}}, {"eV_higher": 0.98, "net_spin_moment_mu_B": 0, "new_bonds_angstrom": {"Si119–O183": 1.66, "Si161–O258": 1.62, "Si166–O258": 1.64}, "broken_bonds_angstrom": {"Si119–Si166": 3.02, "Si161–O183": 3.82}}]}}], "to_add_to_HSE06's_formation_energies_eV": {"with O from amorphous SiO₂ that is in equilibrium with the element Si": 4.29}, "charges_tried_and_not_held": {"HSE06": {"+1": "a hole lay in the stack's own filled states, wholly or in part"}, "r²SCAN": {"+1": "a hole lay in the stack's own filled states, wholly or in part", "−1": "an electron lay in the stack's own empty states, wholly or in part", "−2": "an electron lay in the stack's own empty states, wholly or in part"}}, "agreement_of_the_functionals": {"formation_energies_of_one_sign": "1 of 1"}, "run_times": ["r²SCAN relaxation in our DFT code, 13 runs (257 to 258 atoms): 65 to 511 s each on 16 vCPUs (AMD EPYC, Intel Xeon).", "search of the defect's forms with the learned potential PET-MAD, 2 runs (258 atoms): 676 to 685 s each on 16 vCPUs (AMD EPYC).", "r²SCAN single point with a search for lower states in our DFT code, 2 runs (257 to 258 atoms): 110 to 113 s each on 16 vCPUs (AMD EPYC).", "r²SCAN rough single points on the proposed forms in our DFT code, 3 runs (258 atoms): 86 to 127 s each on 16 vCPUs (AMD EPYC, AMD EPYC 9755).", "relaxations with a learned potential, and not DFT, 2 runs (258 atoms): 8 to 11 s each on one shared H100.", "HSE06 relaxation in our DFT code (257 atoms): 22 s on one H200.", "HSE06 single point with a search for lower states in our DFT code (257 atoms): 37 s on one H200.", "HSE06 relaxation in our DFT code, 4 runs (258 to 515 atoms): 14 to 36 s each on one H100.", "HSE06 single point with a search for lower states in our DFT code (258 atoms): 34 s on one H100.", "HISS single point with a search for lower states in our DFT code (258 atoms): 49 s on one H100.", "HISS single point with a search for lower states in our DFT code (257 atoms): 46 s on one H200.", "TASK single point with a search for lower states in our DFT code (258 atoms): 12 s on one H100.", "TASK single point with a search for lower states in our DFT code (257 atoms): 122 s on 16 vCPUs (AMD EPYC).", "HSE06 relaxation in our DFT code (514 atoms): 777 s on 60 vCPUs (Intel Xeon)."]}